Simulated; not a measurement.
{"formula": "Sc3IrPd2", "space_group": "Cmmm", "property": "Mössbauer parameters", "of": {"nucleus": "193Ir"}, "method": {"name": "r²SCAN", "program": "dft", "known_error": "These runs use's own PAW data, which differ from the ground state's."}, "notes": ["Spin–orbit coupling is left out, which can move the gradients at and beside Ir. In our tests it moved some heavy elements' by next to nothing, and Bi's in Bi₂Se₃ by over half."], "caution": "Some of these results are doubtful; see the notes after them.", "structure": {"cell": {"a": 4.613, "b": 13.837, "c": 6.552}, "sites": [["Sc", "4k", 0, 0, 0.2454], ["Sc", "8n", 0, 0.3311, 0.2432], ["Ir", "4i", 0, 0.1654, 0], ["Pd", "2b", 0.5, 0, 0], ["Pd", "2c", 0.5, 0, 0.5], ["Pd", "4j", 0, 0.1665, 0.5]], "relaxed_in": "r²SCAN", "starting_structure": "a calculated one from the Alexandria database"}, "values": {"sites": {"Ir": {"isomer_shift_mm_per_s": 1.9, "quadrupole_splitting_mm_per_s": 0.26}}}, "ground_state": {"method": "r²SCAN", "program": "dft", "energy_above_hull_meV_per_atom": 8, "magnetic_order": "none"}, "notes_on_the_results": {"notes": ["The parameters are for atoms at rest. Velocities are for the γ ray of 73 keV. The splitting has the sign of eQVzz, for the ground level's tabulated quadrupole moment Q of +751 mb (Stone, IAEA, INDC(NDS)-0833, 2021).", "At Ir, a coarser mesh of k-points changes the quadrupole splitting by 0.09 mm/s.", "So its gradient, in 10²¹ V/m², isn't given as a value: Vzz = +1.65 along c and η = 0.23.", "By Löwdin's projections in the DFT code, Ir's d orbitals hold 8.15 electrons, and dxy + dx²−y² − (dxz + dyz)/2 − dz² is −0.02, with z along the axis of Vzz. These counts move charge from anions to cations, so they compare only between sites with like neighbours, and to about 0.03 electron. A positive imbalance makes Vzz more positive, but uneven p orbitals, which aren't counted, often outweigh it.", "The isomer shift is against Ir metal, from the density at the nucleus by a straight line that is fitted to the measured shifts of 7 sites. So few sites make the known error itself unsure, and five of them are complex ions, which we calculated in salts of our own choice."]}, "run_times": {"this_property": ["r²SCAN single point with electric field gradients (12 atoms, 900 k-points): 3.4 min on 4 vCPUs (Intel Xeon).", "r²SCAN single point with electric field gradients on a coarser k-mesh as a check (12 atoms, 432 k-points): 76 s on 4 vCPUs (Intel Xeon).", "r²SCAN single point (12 atoms, 432 k-points): 15 s on 16 vCPUs (AMD EPYC).", "Together these used 23 vCPU-minutes."]}}